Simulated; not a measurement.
{"formula": "La2Ir3PtAl4", "space_group": "P-4m2", "property": "Mössbauer parameters", "of": {"nucleus": "193Ir"}, "method": {"name": "r²SCAN", "program": "dft", "known_error": "These runs use's own PAW data, which differ from the ground state's."}, "notes": ["Spin–orbit coupling is left out, which can move the gradients at and beside Ir and Pt. In our tests it moved some heavy elements' by next to nothing, and Bi's in Bi₂Se₃ by over half."], "structure": {"cell": {"a": 4.24, "c": 10.544}, "sites": [["La", "2g", 0, 0.5, 0.2487], ["Ir", "1a", 0, 0, 0], ["Ir", "2g", 0, 0.5, 0.6339], ["Pt", "1b", 0.5, 0.5, 0], ["Al", "1c", 0.5, 0.5, 0.5], ["Al", "1d", 0, 0, 0.5], ["Al", "2g", 0, 0.5, 0.8769]], "relaxed_in": "r²SCAN", "starting_structure": "a calculated one from the Alexandria database"}, "values": {"sites": {"Ir1": {"isomer_shift_mm_per_s": 0.36, "quadrupole_splitting_mm_per_s": 2.25, "Vzz_1e21_V_per_m2": 14.6, "asymmetry": 0, "Vzz_axis": "along c"}, "Ir2": {"isomer_shift_mm_per_s": 1.68, "quadrupole_splitting_mm_per_s": -2.71, "Vzz_1e21_V_per_m2": -17.5, "asymmetry": 0.04, "Vzz_axis": "along c (towards a neighbouring Al)"}}, "mean_isomer_shift_mm_per_s": 1.24}, "ground_state": {"method": "r²SCAN", "program": "dft", "energy_above_hull_meV_per_atom": 33, "magnetic_order": "none"}, "notes_on_the_results": {"notes": ["The parameters are for atoms at rest. Velocities are for the γ ray of 73 keV. The splitting has the sign of eQVzz, for the ground level's tabulated quadrupole moment Q of +751 mb (Stone, IAEA, INDC(NDS)-0833, 2021). A site's number counts its element's sites in the structure's order.", "By Löwdin's projections in the DFT code, Ir1's d orbitals hold 8.17 electrons, and dxy + dx²−y² − (dxz + dyz)/2 − dz² is −0.14, with z along the axis of Vzz; Ir2's d orbitals hold 8.24 electrons, and dxy + dx²−y² − (dxz + dyz)/2 − dz² is +0.03, with z along the axis of Vzz. These counts move charge from anions to cations, so they compare only between sites with like neighbours, and to about 0.03 electron. A positive imbalance makes Vzz more positive, but uneven p orbitals, which aren't counted, often outweigh it.", "The isomer shift is against Ir metal, from the density at the nucleus by a straight line that is fitted to the measured shifts of 7 sites. So few sites make the known error itself unsure, and five of them are complex ions, which we calculated in salts of our own choice."]}, "run_times": {"this_property": ["r²SCAN single point with electric field gradients (10 atoms, 2,250 k-points): 3.6 min on 4 vCPUs (Intel Xeon).", "r²SCAN single point with electric field gradients on a coarser k-mesh as a check (10 atoms, 968 k-points): 60 s on 4 vCPUs (Intel Xeon).", "r²SCAN single point (10 atoms, 486 k-points): 31 s on 4 vCPUs (AMD EPYC).", "Together these used 20 vCPU-minutes."]}}